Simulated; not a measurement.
{"formula": "Ba2WF8", "space_group": "C2/m", "property": "orbital make-up of the electronic states", "method": {"name": "r²SCAN+U (U = 3 eV on W), with Löwdin's projections of the states", "program": "our DFT code", "known_error": "In our tests on eleven compounds of Cr to Ni, VASP's U, which acts on other orbitals than our DFT code's, gave the d states 1 to 9 points more of the valence edge, in one made the lowest empty state another band's, and moved the d states' centre up by up to 0.4 eV and the anion's p down by up to 0.6 in the five where those were compared, while another choice of orbitals often changes a share by 10 to 60% of itself."}, "notes": ["Our DFT code projects the states on free atoms' orbitals, made orthogonal by Löwdin's method, and our own script averages over energy, so counts and shares are approximate.", "A shell's centre is the mean energy of the middle 80% of its filled states, over all its element's atoms, and its marks are the means around their 10% and 90% points. Its count includes its share of the bonds, so a formally empty shell has one too.", "What a shell has below the lowest energy that is counted, as in the 2s bands of N, O and F, is left out, so its count can be short.", "Energies are from the valence-band top, and states are counted down to −12 eV, or −17 for Ba 5p. A shell may have gaps between its marks, so its centre is a mean and needn't be a level. Weight in a distant band can pull a mark far out, and the centre too.", "The U lowers the filled states of the shell that it acts on and raises the empty ones, so these figures depend on its size.", "The shares of the highest filled and the lowest empty state are means over any states that are degenerate with them. Those within 0.3 eV can differ, since a flatter band nearby can outweigh that state.", "The rest of the states lies in shells that aren't named, such as most elements' outer s, or in no orbital, as between the atoms. Most metals' empty p shells aren't projected on, so their neighbours' counts and shares take in part of that weight.", "The empty d shell of Ba is projected on for the shares, and not for the counts.", "The d shell of Ba is wide enough to take in part of the neighbours' states, so its weight in the filled states can be too high.", "These states are calculated without spin–orbit coupling, which would split Ba 5p and W 5d.", "The remaining notes are on the crystal's structure and ground state.", "The gap in r²SCAN+U may be too narrow, but a U on Mo or W can also open a gap in a crystal that is really a metal.", "The magnetic orders were compared without spin–orbit coupling, which is strong on W, and can change which is lowest.", "r²SCAN+U can choose the wrong magnetic order, or give one to a crystal that really has none."], "caution": "The crystal's structure or ground state is in some doubt; see the notes after the results.", "values": {"filled_shells": {"Ba 5p": {"electrons_per_atom": 5.9, "centre_eV": -11.25, "lower_mark_eV": -11.4, "upper_mark_eV": -9.7}, "W 5d": {"electrons_per_atom": 3.3, "centre_eV": -4.08, "lower_mark_eV": -6.9, "upper_mark_eV": -0.1}, "F 2p": {"electrons_per_atom": 5.7, "centre_eV": -4.59, "lower_mark_eV": -6.6, "upper_mark_eV": -3.0}}, "shares_within_0.3_eV_of_the_valence_band_top_percent": {"W 5d": 64, "F 2p": 33, "Ba 5d": 1, "the rest": 2}, "shares_within_0.3_eV_of_the_conduction_band_bottom_percent": {"W 5d": 78, "F 2p": 18, "Ba 5d": 1, "the rest": 3}, "shares_of_the_highest_filled_state_percent": {"W 5d": 63, "F 2p": 35, "the rest": 1}, "shares_of_the_lowest_empty_state_percent": {"W 5d": 77, "F 2p": 18, "Ba 5d": 1, "the rest": 4}, "other_spins_edge_below_the_valence_band_top_eV": 2.62, "other_spins_edge_above_the_conduction_band_bottom_eV": 0.97, "top_and_bottom_have_opposite_spins": false}, "structure": {"cell": {"a": 10.778, "b": 7.962, "c": 4.973, "beta": 108.92}, "sites": [["Ba", "4i", 0.3374, 0, 0.6421], ["W", "2a", 0, 0, 0], ["F", "4i", 0.1113, 0, 0.7627], ["F", "4i", 0.4109, 0, 0.1929], ["F", "8j", 0.1244, 0.1663, 0.2519]], "relaxed_in": "r²SCAN+U (U = 3 eV on W)", "starting_structure": "a calculated one from the Alexandria database"}, "ground_state": {"method": "r²SCAN+U", "program": "our DFT code", "energy_above_hull_meV_per_atom": 28, "magnetic_order": "ferromagnetic", "kind_of_order_is_decided_in_this_method": false}, "notes_on_the_results": {"notes": ["The highest energy at which Ba 5p holds most of the states is −10.86 eV, and the next band begins 3.55 eV above that.", "The remaining notes are on the crystal's structure and ground state.", "The magnetic order is undecided, since the lowest states are too close to rank with confidence.", "The gap depends on the order: in r²SCAN+U and on the same k-points, another state, with opposed spins and no net moment, has a gap that is 0.11 eV wider.", "The electrons with a U may settle in several states, and this is the lowest that a search found in this cell."]}, "run_times": {"this_property": ["Our DFT code, r²SCAN+U single point with density of states, 2 runs (11 atoms, 96 k-points, 972-point k-mesh for the density of states, spin-polarised): 33 to 49 s each on 16 vCPUs (AMD EPYC).", "Of these, the runs added for the analysis of the shells (methods run: r²SCAN+U) used 8.8 vCPU-minutes.", "Of these, the runs added for the analysis of the band edges (methods run: r²SCAN+U) used 13 vCPU-minutes.", "A calculation may also rest on runs that weren't added for it."]}}